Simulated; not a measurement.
{"formula": "Li4AuTl3", "space_group": "P4/mmm", "property": "orbital make-up of the electronic states", "method": {"name": "r²SCAN, with Löwdin's projections of the states", "program": "our DFT code", "known_error": "In our tests on 61 crystals, our DFT code and VASP agreed within 0.05 eV on a centre and 1 point on a share nine times in ten, but another choice of orbitals often changes a share by 10 to 60% of itself, and typically moves a centre by 0.1 eV, or by 0.3 for an early metal's d and 0.7 for a metal's p."}, "notes": ["Our DFT code projects the states on free atoms' orbitals, made orthogonal by Löwdin's method, and our own script averages over energy, so counts and shares are approximate.", "A shell's centre is the mean energy of the middle 80% of its filled states, over all its element's atoms, and its marks are the means around their 10% and 90% points. Its count includes its share of the bonds, so a formally empty shell has one too.", "Energies are from the Fermi level, and states are counted down to −12 eV, or −17 for Tl 6s and Tl 6p. A shell may have gaps between its marks, so its centre is a mean and needn't be a level. Weight in a distant band can pull a mark far out, and the centre too.", "Densities of states are of both spins, and are converged to about 5%, except beside narrow peaks and in dips. Those at the Fermi level are averaged over about 0.1 eV, so beside a steep edge they take in its tail.", "The rest of the states lies in shells that aren't named, such as most elements' outer s, or in no orbital, as between the atoms. Most metals' empty p shells aren't projected on, so their neighbours' counts and shares take in part of that weight.", "These states are calculated without spin–orbit coupling, which would split Au 5d and Tl 6p."], "values": {"filled_shells": {"Au 5d": {"electrons_per_atom": 9.8, "centre_eV": -4.38, "lower_mark_eV": -5.1, "upper_mark_eV": -3.6}, "Tl 6s": {"electrons_per_atom": 1.5, "centre_eV": -6.48, "lower_mark_eV": -8.6, "upper_mark_eV": -2.7}, "Tl 6p": {"electrons_per_atom": 2.3, "centre_eV": -2.35, "lower_mark_eV": -7.0, "upper_mark_eV": -0.4}}, "states_at_the_fermi_level_per_eV_per_atom": 0.31, "mean_states_per_eV_per_atom_in_ranges_from_the_fermi_level": {"−1.5 to 0 eV": 0.31, "−0.3 to 0 eV": 0.31, "0 to 0.3 eV": 0.32, "0 to 1.5 eV": 0.29}, "shares_at_the_fermi_level_percent": {"Tl 6p": 68, "Tl 6s": 9, "Au 5d": 2, "the rest": 21}, "states_at_the_fermi_level_per_eV_per_atom_of_its_element": {"Au 5d": 0.049, "Tl 6s": 0.077, "Tl 6p": 0.56}}, "structure": {"cell": {"a": 3.361, "c": 13.443}, "sites": [["Li", "2g", 0, 0, 0.1009], ["Li", "2g", 0, 0, 0.3649], ["Au", "1c", 0.5, 0.5, 0], ["Tl", "1d", 0.5, 0.5, 0.5], ["Tl", "2h", 0.5, 0.5, 0.2315]], "relaxed_in": "r²SCAN", "starting_structure": "a calculated one from the Alexandria database"}, "ground_state": {"method": "r²SCAN", "program": "our DFT code", "energy_above_hull_meV_per_atom": 0, "magnetic_order": "none"}, "notes_on_the_results": {"notes": ["Within 1.5 eV of the Fermi level the density of states, per eV and atom and averaged over about 0.1 eV, is highest (0.33) at +0.05 eV. Within 1.5 eV of the Fermi level it is lowest (0.27) at +0.50 eV."]}, "run_times": {"this_property": ["Our DFT code, r²SCAN single point with density of states (8 atoms, 363 k-points, 2,000-point k-mesh for the density of states): 13 s on 16 vCPUs (Intel Xeon)."]}}